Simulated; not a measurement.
{"formula": "Ba2Sc2Sb2As", "space_group": "I4/mmm", "property": "Bader charges", "method": {"name": "r²SCAN+rVV10, with Bader's analysis of the density", "program": "our DFT code", "known_error": "In our tests on over 100 crystals, our DFT code's and VASP's mean charges of an element differed by 0.01 e in the median, and by about 0.3 e at most, in perchlorates, where our DFT code's match a calculation with all the electrons."}, "notes": ["A Bader charge is not an oxidation state: in a salt it's usually smaller, and in an alloy it also counts how the atoms share the space.", "Our own script averages the atoms' charges, and gives any maximum of the density on a bond between two like atoms of a non-metal or metalloid to those atoms.", "Electrons between the atoms, as in an electride, count as an atom's unless the density has a maximum there.", "The values leave out spin–orbit coupling."], "values": {"mean_charges_e": {"Ba": 1.22, "Sc": 1.56, "Sb": -1.84, "As": -1.89}, "mean_basin_volumes_Å3": {"Ba": 32.4, "Sc": 12.7, "Sb": 52.2, "As": 29.6}}, "structure": {"cell": {"a": 5.041, "c": 17.636}, "sites": [["Ba", "4e", 0, 0, 0.1763], ["Sc", "4c", 0, 0.5, 0], ["Sb", "4e", 0, 0, 0.3837], ["As", "2a", 0, 0, 0]], "relaxed_in": "r²SCAN+rVV10", "starting_structure": "a calculated one from the Alexandria database"}, "ground_state": {"method": "r²SCAN+rVV10", "program": "our DFT code", "energy_above_hull_meV_per_atom": 95, "magnetic_order": "none"}, "run_times": {"this_property": ["Our DFT code, r²SCAN+rVV10 single point with Bader charges (7 atoms, 392 k-points): 37 s on 4 vCPUs (Intel Xeon)."]}}